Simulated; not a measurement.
{"formula": "Ca2.5Sr1.5IrO6", "space_group": "R-3c", "property": "random alloy", "of": {"alloy": "(Ca1-xSrx)4IrO6", "x": 0.375}, "method": {"name": "r²SCAN on a special quasirandom cell of 44 atoms, at 0 K and without the entropy of mixing; the gap is HSE06's without spin–orbit coupling, from that cell's highest filled level to its lowest empty one", "program": "The DFT code, and icet 4.0 for the arrangement", "known_error": "In our one test on a magnet of a 4d or 5d metal HSE06's gap was about 2 eV wider than the measured one, and in 44 magnetic insulators of 3d metals it missed by 0.7 eV on average."}, "notes": ["The gap is that of one small arrangement, whose outermost levels may lie on a few atoms, so it can differ in a larger cell.", "Without a U, r²SCAN's gap in a compound with moments on an open d shell can be several times too narrow, or missing.", "HSE06 can hold up the moments of an open d shell, and open a false gap in a compound that is really a metal, or make a real gap far too wide.", "r²SCAN can choose the wrong magnetic order for an end member, or give one to a crystal that really has none.", "Spin–orbit coupling is left out, though it is strong on Ir, and can change or remove the moments, and with them the order and any gap.", "The distances are means over each shared site's 6 or 8 nearest atoms.", "Sr is spread evenly over 2 kinds of site, though real atoms may prefer one.", "The formation energy is relative to fcc Sr (ferromagnetic in r²SCAN, unlike the real metal; the moments lower that metal by about 8 meV per Sr atom), fcc Ca, fcc Ir and O₂ molecules."], "values": {"band_gap_eV": 1.34, "mixing_energy_meV_per_atom": 2.1, "interaction_parameter_eV_per_shared_site": 0.025, "formation_energy_eV_per_atom": -2.559, "net_spin_moment_μB_per_atom": 0.09, "mean_sizes_of_spin_moments_in_atomic_spheres_μB": {"Ir": 0.46, "O": 0.05}, "density_g_per_cm3": 5.81, "volume_Å3_per_atom": 13.51, "volume_above_vegards_law_percent": 0.3, "mean_nearest_neighbour_distances_Å": {"Ca–O": 2.5, "Sr–O": 2.59}}, "structure": {"cell": {"a": 9.514, "c": 11.379}, "sites": [[{"Ca": 0.625, "Sr": 0.375}, "6a", 0, 0, 0.25], [{"Ca": 0.625, "Sr": 0.375}, "18e", 0.3628, 0, 0.25], ["Ir", "6b", 0, 0, 0], ["O", "36f", 0.0302, 0.1881, 0.3969]], "relaxed_in": "r²SCAN", "starting_structure": "one between the relaxed Ca4IrO6 and Sr4IrO6, both begun in the structure of Ca4IrO6, which is a measured one from the Crystallography Open Database"}, "ground_state": {"method": "r²SCAN", "program": "dft", "energy_above_hull_meV_per_atom": 43}, "notes_on_the_results": {"notes": ["Among measured and predicted phases the hull is of Sr2CaIrO6 (P2_1/c), CaO (Fm-3m), Sr3CaIrO6 (R-3c) and Ir, and lies 41 meV per atom below the end members in this structure, from which the mixing energy is taken.", "The cell's spins were started in the ferromagnetic order that was found for Ca4IrO6, but any on Sr as they lie in Sr4IrO6. No other start was tried, so a lower state may exist, and a real alloy's spins may be disordered. The mixing energy is taken from each end member's own lowest state, which for Sr4IrO6 is ferromagnetic.", "The structure is the supercell's average, in Ca4IrO6's symmetry, and the atoms lie up to 0.16 Å from its sites. A learned potential took the relaxation's first steps, and DFT finished it."]}, "run_times": {"this_property": ["r²SCAN single point, 3 runs (22 atoms): from 9 s (108 k-points, light settings) to 14 s (80 k-points, spin-polarised, light settings) on 4 vCPUs (AMD EPYC), summing to 35 s.", "r²SCAN single point, 23 runs (spin-polarised): from 8 s (22 atoms, 108 k-points, light settings) to 2.8 min (44 atoms, 216 k-points) on 16 vCPUs (AMD EPYC), summing to 13 min.", "r²SCAN relaxation, 6 runs (spin-polarised): from 18 s (22 atoms, 128 k-points, 5 steps) to 2.1 min (44 atoms, 72 k-points, 7 steps) on 16 vCPUs (AMD EPYC), summing to 6.3 min.", "r²SCAN single point with band energies, 4 runs (22 atoms, 320 k-points, spin-polarised): from 33 s (bands at 10 k-points) to 56 s (bands at 218 k-points) on 16 vCPUs (AMD EPYC), summing to 2.9 min.", "r²SCAN single point with density of states (22 atoms, 100 k-points, 800-point k-mesh for the density of states, spin-polarised): 75 s on 16 vCPUs (AMD EPYC).", "r²SCAN+SOC single point with density of states (22 atoms, 100 k-points, 800-point k-mesh for the density of states): 11 min on 16 vCPUs (AMD EPYC).", "r²SCAN+SOC single point with band energies, 2 runs (22 atoms, 100 k-points): 3.4 min (bands at 15 k-points) and 6.8 min (with a search for the band edges over many further k-points) on 16 vCPUs (AMD EPYC).", "The learned potential PET-MAD, first guess at the structure, which DFT may not use (22 atoms): 15 s on 4 vCPUs (Intel Xeon).", "r²SCAN single point, 3 runs (22 atoms): from 17 s (108 k-points, light settings) to 25 s (32 k-points, spin-polarised) on 4 vCPUs (Intel Xeon), summing to 64 s.", "r²SCAN single point, 26 runs (spin-polarised): from 9 s (22 atoms, 108 k-points, light settings) to 10 min (44 atoms, 210 k-points) on 16 vCPUs (Intel Xeon), summing to 30 min.", "r²SCAN relaxation, 8 runs (spin-polarised): from 20 s (22 atoms, 128 k-points, 4 steps) to 7.3 min (44 atoms, 4×4×4 k-mesh, 5 steps) on 16 vCPUs (Intel Xeon), summing to 22 min.", "r²SCAN single point with band energies, 6 runs (spin-polarised): from 31 s (22 atoms, 128 k-points, bands at 22 k-points) to 15 min (44 atoms, 210 k-points, bands at 114 k-points) on 16 vCPUs (Intel Xeon), summing to 39 min.", "The learned potential PET-OMat, relaxations of the shaken end members, with the choice of their supercell (44 atoms): 38 s on 4 vCPUs (AMD EPYC).", "icet and the learned potential PET-OMat, search for a special quasirandom structure, and its relaxation to start DFT from (44 atoms): 46 s on 4 vCPUs (AMD EPYC).", "HSE06 single point with band energies (44 atoms, 3×3×3 k-mesh, bands at 4 k-points, spin-polarised): 6.8 min on 32 vCPUs (Intel Xeon).", "Together these used 40 vCPU-hours.", "Of these, the runs added for a random alloy's supercell (methods run: r²SCAN, a learned potential, HSE06) used 34 vCPU-hours.", "A calculation may also rest on runs that weren't added for it.", "Its runs, timed or not, include those on its pure end members."]}}